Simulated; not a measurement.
{"formula": "Mg2Al2Te2S3", "space_group": "P-3m1", "property": "Seebeck coefficient against doping and temperature", "of": {"carriers": "electrons"}, "method": {"name": "Boltzmann equation at a constant relaxation time, on HSE06's bands with spin–orbit coupling, as our own script fitted them to its levels and r²SCAN's", "program": "The DFT code and BoltzTraP2 26.3.1", "known_error": "In our only tests with gaps over 1 eV in r²SCAN, on three oxides and TiCoSb, whose gaps reach 2.2 eV, it fell short of all 14 measured coefficients, typically by a third. Our checks add no k-points between the lines that a note describes, so a value can occasionally be off by several times what they show, above all where many bands cross near an edge, as in a supercell."}, "notes": ["Each mass is that of one parabolic band with as many electrons and the same conductivity or Seebeck coefficient.", "The values without an axis are for grains of all orientations side by side.", "While one sign of carrier conducts, the coefficient depends on how the relaxation time changes with energy, and not on its length. The second set of values has scattering in proportion to the density of states, which in doped crystals missed measurements by more, nearly always falling short, and sometimes had the wrong sign.", "The highest power factor is sought among the dopings of 10¹⁷ to 10²¹ per cm³ that give the coefficient the carriers' own sign, and leave the Fermi level within 0.5 eV of the gap.", "Doping only moves the Fermi level in the static crystal's bands, which is crude at 10²¹ per cm³. Phonon drag and polarons are left out, and whether the crystal can be so doped or so heated isn't calculated.", "The remaining notes are on the crystal's structure and ground state.", "The gap in r²SCAN+rVV10 is typically 20 to 30% too narrow, by our tests.", "With spin–orbit coupling a gap in r²SCAN+rVV10 is usually too narrow, so it needn't be nearer the real one than the gap without."], "structure": {"cell": {"a": 3.939, "c": 16.065}, "sites": [["Mg", "2d", "1/3", "2/3", 0.0915], ["Al", "2d", "1/3", "2/3", 0.6945], ["Te", "2d", "1/3", "2/3", 0.3868], ["S", "1a", 0, 0, 0], ["S", "2d", "1/3", "2/3", 0.8296]], "relaxed_in": "r²SCAN+rVV10", "starting_structure": "a calculated one, made by putting other elements into a structure from the Materials Project or the Crystallography Open Database and relaxing it with the learned potential PET-OMat"}, "values": {"net_doping_per_cm3": [1e+18, 1e+19, 1e+20, 1e+21], "seebeck_coefficient_microvolt_per_K": {"300 K": [-499, -306, -140, -37], "600 K": [-602, -405, -216, -73], "900 K": [-659, -461, -268, -106]}, "seebeck_coefficient_with_scattering_by_density_of_states_microvolt_per_K": {"300 K": [-429, -236, -89, -18], "600 K": [-539, -343, -164, -37], "900 K": [-599, -402, -212, -58]}, "seebeck_coefficient_by_axis_microvolt_per_K": {"a": {"300 K": [-506, -313, -145, -37], "600 K": [-607, -409, -219, -72], "900 K": [-661, -463, -269, -104]}, "c": {"300 K": [-440, -244, -62, -45], "600 K": [-535, -338, -161, -101], "900 K": [-626, -429, -249, -148]}}, "conductivity_over_relaxation_time_1e18_per_ohm_m_s": {"300 K": [0.075, 0.74, 6.9, 59], "600 K": [0.067, 0.67, 6.5, 57], "900 K": [0.063, 0.63, 6.2, 56]}, "conductivity_over_relaxation_time_by_axis_1e18_per_ohm_m_s": {"a": {"300 K": [0.1, 1.0, 9.7, 85], "600 K": [0.095, 0.94, 9.3, 83], "900 K": [0.09, 0.9, 8.9, 80]}, "c": {"300 K": [0.024, 0.23, 1.3, 6.6], "600 K": [0.013, 0.12, 0.94, 6.7], "900 K": [0.0092, 0.091, 0.81, 7.3]}}, "fermi_level_above_the_conduction_band_bottom_eV": {"300 K": [-0.08, -0.02, 0.06, 0.29], "600 K": [-0.23, -0.11, 0.03, 0.28], "900 K": [-0.4, -0.22, -0.02, 0.26]}, "conductivity_mass_in_electron_masses": {"300 K": [0.38, 0.38, 0.41, 0.48], "600 K": [0.42, 0.42, 0.43, 0.49], "900 K": [0.45, 0.45, 0.46, 0.51]}, "seebeck_mass_in_electron_masses": {"300 K": [1.0, 1.1, 1.2, 1.2], "600 K": [1.2, 1.2, 1.2, 1.3], "900 K": [1.2, 1.2, 1.2, 1.3]}, "highest_power_factor_over_relaxation_time_1e10_W_per_m_K2_s": {"300 K": 14, "600 K": 35, "900 K": 64}, "doping_at_that_power_factor_per_cm3": {"300 K": 1e+20, "600 K": 3e+20, "900 K": 6e+20}, "seebeck_coefficient_at_that_power_factor_microvolt_per_K": {"300 K": -128, "600 K": -139, "900 K": -132}, "gap_of_these_bands_eV": 2.69}, "ground_state": {"method": "r²SCAN+rVV10", "program": "dft", "energy_above_hull_meV_per_atom": 34, "magnetic_order": "none"}, "notes_on_the_results": {"notes": ["The bands are r²SCAN's, corrected by a fit to HSE06's own levels at 37 k-points. Near the edges the fit misses a point that is left out of it by about 2 meV, on average.", "The bands have a gap of 2.69 eV, against a gap of 2.38 eV in r²SCAN with spin–orbit coupling.", "The sums count the calculated bands' states within 1.2 eV of the band edges, with BoltzTraP2's limit on the Fermi function's argument (fd._FD_XMAX) set to 60. For the second set, our script finds the mean squared velocity at each energy in bins of 0.005 meV, on up to eight randomly shifted k-meshes.", "BoltzTraP2 interpolated the bands from 1,378 k-points that symmetry leaves distinct, and misses further points near the edges by about 1 meV. The crystal's lattice planes lie up to 16.1 Å apart, so each k-point near a band edge was put on a line of 16 across the zone, at right angles to those planes. As a check, the sums were repeated with lines of half as many, and with a Fourier series that is smoother from one line to the next, each time with other random shifts. That changes the given tables of Seebeck coefficients and conductivities by 3% or less, with a coefficient's size taken as at least 86 μV/K and at most 500."]}, "run_times": {"this_property": ["r²SCAN single point, 2 runs (9 atoms): 9 s (72 k-points) and 11 s (225 k-points) on 4 vCPUs (Intel Xeon Platinum 8488C).", "r²SCAN single point with band energies, 2 runs (9 atoms, 72 k-points): 5 s (bands at 9 k-points) and 6 s (bands at 56 k-points) on 4 vCPUs (AMD EPYC 9R45).", "r²SCAN+SOC single point with band energies, 4 runs (9 atoms, 72 k-points): from 6 s (bands at 27 k-points) to 15 s (bands at 148 k-points) on 16 vCPUs (AMD EPYC), summing to 41 s.", "r²SCAN+SOC single point with band energies (9 atoms, 72 k-points, bands at 4 k-points): 14 s on 4 vCPUs (Intel Xeon).", "Gaussian-process model of a hybrid's correction to the bands, 3 runs: 1 s each on 4 vCPUs, summing to 3 s.", "HSE06+SOC single point with band energies, 2 runs (9 atoms, 36 k-points, light settings): 63 s (bands at 12 k-points) and 84 s (bands at 18 k-points) on 16 vCPUs (AMD EPYC).", "r²SCAN+SOC single point with band energies, 7 runs (9 atoms, 72 k-points, bands at 164 k-points): 19 to 53 s each on 16 vCPUs (Intel Xeon), summing to 4.0 min.", "BoltzTraP2, band interpolation and Boltzmann transport, 3 runs (9 atoms, 11 bands): from 29 s (698 irreducible k-points) to 77 s (1,378 irreducible k-points) on 4 vCPUs (AMD EPYC), summing to 2.8 min.", "Together these used 2.1 vCPU-hours."]}}